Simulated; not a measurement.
{"formula": "WMo5", "space_group": "C2/m", "property": "Bader charges", "method": {"name": "r²SCAN, with Bader's analysis of the density", "program": "our DFT code", "known_error": "In our tests on over 100 crystals, our DFT code's and VASP's mean charges of an element differed by 0.01 e in the median, and by about 0.3 e at most, in perchlorates, where our DFT code's match a calculation with all the electrons."}, "notes": ["A Bader charge is not an oxidation state: in a salt it's usually smaller, and in an alloy it also counts how the atoms share the space.", "Our own script averages the atoms' charges, and gives any maximum of the density on a bond between two like atoms of a non-metal or metalloid to those atoms.", "Electrons between the atoms, as in an electride, count as an atom's unless the density has a maximum there.", "The values leave out spin–orbit coupling."], "values": {"mean_charges_e": {"W": -0.14, "Mo": 0.03}, "mean_basin_volumes_Å3": {"W": 16.8, "Mo": 15.5}}, "structure": {"cell": {"a": 9.973, "b": 3.153, "c": 6.307, "beta": 108.43}, "sites": [["W", "2a", 0, 0, 0], ["Mo", "2c", 0, 0, 0.5], ["Mo", "4i", 0.333, 0, 0.1667], ["Mo", "4i", 0.3336, 0, 0.6666]], "relaxed_in": "r²SCAN", "starting_structure": "a calculated one from the Alexandria database"}, "ground_state": {"method": "r²SCAN", "program": "our DFT code", "energy_above_hull_meV_per_atom": 6, "magnetic_order": "none"}, "run_times": {"this_property": ["Our DFT code, r²SCAN single point with Bader charges (6 atoms, 972 k-points): 52 s on 4 vCPUs (Intel Xeon)."]}}